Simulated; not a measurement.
{"formula": "MgInBr3", "space_group": "Pnma", "property": "dielectric response", "method": {"name": "r²SCAN perturbation theory for the field, and r²SCAN+rVV10 finite displacements for the vibrations, at 0 K", "program": "dft", "known_error": "In our tests against measurements, in r²SCAN, electronic permittivities of main-group and closed-shell compounds were typically 4% too high (65 crystals), and static ones under 20 were 4% off (85, mostly measured at room temperature)."}, "notes": ["The indices and the reflectance, at normal incidence, hold well below the gap and above the vibrations, and the polarisability is by Clausius and Mossotti's relation. A single permittivity is a mean over directions, and the single index and the reflectance follow from the mean electronic permittivity. The principal indices are listed lowest first, and the birefringence is their spread.", "Tensors have x along a and y in the plane of a and b, and a Born tensor is that of the atom at its site's listed position, with a row for each direction of the field. An element's sites are numbered in the structure's order.", "The listed frequencies are harmonic, at Γ and transverse, with each degenerate set given once. Stability away from Γ wasn't calculated.", "The remaining notes are on the crystal's structure and ground state.", "The gap of a halide in r²SCAN+rVV10 is typically 25 to 35% too narrow, by our tests."], "values": {"static_permittivity": 19.0, "electronic_permittivity": 4.53, "ionic_permittivity": 14.5, "refractive_index": 2.13, "principal_refractive_indices": [2.091, 2.143, 2.149], "birefringence": 0.058, "reflectance_below_the_gap": 0.13, "electronic_polarisability_Å3_per_formula_unit": 18.2, "static_permittivity_tensor": [[25.0, 0, 0], [0, 16.4, 0], [0, 0, 15.6]], "electronic_permittivity_tensor": [[4.62, 0, 0], [0, 4.59, 0], [0, 0, 4.37]], "born_charges_e": [{"site": "Mg", "mean": 2.27, "tensor": [[2.28, 0, 0.21], [0, 2.41, 0], [0.11, 0, 2.11]]}, {"site": "In", "mean": 2.23, "tensor": [[2.54, 0, 0.25], [0, 1.94, 0], [0.21, 0, 2.21]]}, {"site": "Br1", "mean": -1.29, "tensor": [[-1.22, 0, -0.22], [0, -1.16, 0], [-0.15, 0, -1.48]]}, {"site": "Br2", "mean": -1.49, "tensor": [[-1.37, 0, -0.18], [0, -1.54, 0], [-0.1, 0, -1.55]]}, {"site": "Br3", "mean": -1.72, "tensor": [[-2.22, 0, 0.43], [0, -1.64, 0], [0.31, 0, -1.29]]}], "infrared_active_frequencies_cm-1": [33, 37, 39, 48, 50, 55, 62, 71, 74, 88, 89, 98, 110, 112, 122, 143, 146, 198, 232, 233, 266, 294], "permittivity_that_each_adds": [0.0, 3.1, 2.26, 2.26, 1.62, 0.0, 1.04, 1.43, 0.84, 0.03, 0.01, 0.15, 0.01, 0.0, 0.0, 0.01, 0.01, 0.84, 0.49, 0.12, 0.28, 0.01], "other_optical_frequencies_cm-1": [28, 29, 29, 36, 40, 48, 49, 51, 54, 63, 67, 69, 76, 77, 78, 81, 88, 89, 90, 92, 93, 95, 96, 110, 127, 132, 145, 146, 197, 200, 200, 233, 235, 273, 283], "highest_polar_longitudinal_frequency_cm-1": 297}, "structure": {"cell": {"a": 9.415, "b": 3.926, "c": 15.235}, "sites": [["Mg", "4c", 0.1612, 0.25, 0.0553], ["In", "4c", 0.4666, 0.25, 0.8248], ["Br", "4c", 0.0241, 0.25, 0.8982], ["Br", "4c", 0.1725, 0.25, 0.4977], ["Br", "4c", 0.2752, 0.25, 0.2108]], "relaxed_in": "r²SCAN+rVV10", "starting_structure": "a measured one from the Crystallography Open Database"}, "ground_state": {"method": "r²SCAN+rVV10", "program": "dft", "energy_above_hull_meV_per_atom": 4, "magnetic_order": "none"}, "notes_on_the_results": {"notes": ["Of the 14.5 that the ions add to the mean permittivity, 3.10 comes from the vibration at 37 cm⁻¹ (kinetic energy 73% In and 27% Br), 2.26 from that at 48 cm⁻¹ (59% In and 39% Br) and 2.26 from that at 39 cm⁻¹ (65% In and 31% Br). The polar vibrations' mean frequency, weighted by what each adds and taken over inverse squares, is 49 cm⁻¹.", "The lowest optical vibration's kinetic energy is 86% In and 13% Br, and the highest one's 88% Mg and 12% Br.", "The structure's symmetry forbids piezoelectricity."]}, "run_times": {"this_property": ["r²SCAN+rVV10 finite-difference Γ-point phonons with their ground state (20 atoms, 36 k-points): 2.1 min on 16 vCPUs (AMD EPYC).", "r²SCAN DFPT permittivity and Born charges with their ground state (20 atoms, 36 k-points, further k-points of its own for the field's response): 47 s on 16 vCPUs (AMD EPYC).", "Together these used 46 vCPU-minutes."]}}